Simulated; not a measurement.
{"formula": "KEu2I5", "space_group": "P2_1/c", "property": "Bader charges", "method": {"name": "r²SCAN+rVV10, with Bader's analysis of the density", "program": "our DFT code", "known_error": "In our tests on over 100 crystals, our DFT code's and VASP's mean charges of an element differed by 0.01 e in the median, and by about 0.3 e at most, in perchlorates, where our DFT code's match a calculation with all the electrons."}, "notes": ["A Bader charge is not an oxidation state: in a salt it's usually smaller, and in an alloy it also counts how the atoms share the space.", "Our own script averages the atoms' charges, and gives any maximum of the density on a bond between two like atoms of a non-metal or metalloid to those atoms.", "The values leave out spin–orbit coupling.", "The remaining notes are on the crystal's structure and ground state.", "r²SCAN can make the volume of a compound of divalent Eu 5% too small.", "r²SCAN puts europium's filled 4f states too high, so the real gap may be much wider than r²SCAN's.", "With spin–orbit coupling a gap in r²SCAN+rVV10 is usually too narrow, so it needn't be nearer the real one than the gap without.", "r²SCAN+rVV10 can choose the wrong magnetic order, or give one to a crystal that really has none."], "caution": "The crystal's structure or ground state is in some doubt; see the notes after the results.", "values": {"mean_charges_e": {"K": 0.85, "Eu": 1.48, "I": -0.76}, "mean_basin_volumes_Å3": {"K": 23.3, "Eu": 22.2, "I": 48.0}}, "structure": {"cell": {"a": 9.832, "b": 8.87, "c": 14.114, "beta": 89.97}, "sites": [["K", "4e", 0.0055, 0.0461, 0.1709], ["Eu", "4e", 0.2494, 0.5768, 0.0057], ["Eu", "4e", 0.4972, 0.5267, 0.32], ["I", "4e", 0.0407, 0.1744, 0.4119], ["I", "4e", 0.2652, 0.6901, 0.7817], ["I", "4e", 0.2762, 0.1662, 0.6824], ["I", "4e", 0.2783, 0.5401, 0.5019], ["I", "4e", 0.4578, 0.1634, 0.402]], "relaxed_in": "r²SCAN+rVV10", "starting_structure": "a calculated one from the Materials Project"}, "ground_state": {"method": "r²SCAN+rVV10", "program": "our DFT code", "energy_above_hull_meV_per_atom": 0, "magnetic_order": "ferromagnetic", "kind_of_order_is_decided_in_this_method": false}, "notes_on_the_results": {"notes": ["The remaining notes are on the crystal's structure and ground state.", "The magnetic order is undecided, since the lowest states are too close to rank with confidence.", "The gap depends on the order: in r²SCAN+rVV10 and on the same k-points, another state, with opposed spins and no net moment, has a gap that is 0.06 eV wider.", "The ground state's band edges weren't searched for again with spin–orbit coupling, so its gap with that may be too wide."]}, "run_times": {"this_property": ["Our DFT code, r²SCAN+rVV10 single point with Bader charges (32 atoms, 48 k-points, spin-polarised): 5.5 min on 16 vCPUs (AMD EPYC)."]}}